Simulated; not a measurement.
{"formula": "NaLiNbBr6", "space_group": "P-31c", "property": "effective masses", "method": {"name": "r²SCAN+rVV10 without spin–orbit coupling or phonons, as the bare bands' conductivity masses, averaged over each edge's carriers at 300 K", "program": "The DFT code and BoltzTraP2 26.3.1", "known_error": "We have no test on magnets, whose masses depend strongly on the functional."}, "notes": ["A carrier's mass is the harmonic mean over directions.", "The distance to the next band is the least at one k-point, among the states within 0.1 eV of the edge.", "The masses are averaged over magnetic domains.", "A density-of-states mass is that of one band with both spins which would hold as many carriers.", "The moments are held in their order, which a real crystal may have lost at 300 K. Another order, even of nearly the same energy, can halve or double a heavy mass.", "The remaining notes are on the crystal's structure and ground state.", "Without a U, the gap in r²SCAN+rVV10 of a compound with moments on an open d shell can be several times too narrow.", "r²SCAN+rVV10 can choose the wrong magnetic order, or give one to a crystal that really has none."], "caution": "Some of these results are doubtful; see the notes after them.", "structure": {"cell": {"a": 6.74, "c": 12.61}, "sites": [["Na", "2b", 0, 0, 0], ["Li", "2c", "1/3", "2/3", 0.25], ["Nb", "2d", "2/3", "1/3", 0.25], ["Br", "12i", 0.0128, 0.363, 0.6316]], "relaxed_in": "r²SCAN+rVV10", "starting_structure": "a calculated one from the Alexandria database"}, "values": {"electron_mass_mₑ": 2.8, "electron_masses_by_direction_mₑ": {"in the ab plane": 2.1, "along c": 6.8}, "electron_density_of_states_mass_mₑ": 3.0, "effective_density_of_conduction_states_at_300_K_per_cm3": 1.3e+20, "conduction_bottom_at": "M", "distance_to_the_next_conduction_band_of_its_spin_eV": 0.0, "distance_to_the_conduction_bottom_of_the_other_spin_eV": 0.47, "hole_mass_mₑ": 2.6, "hole_masses_by_direction_mₑ": {"in the ab plane": 2.7, "along c": 2.5}, "hole_density_of_states_mass_mₑ": 1.5, "effective_density_of_valence_states_at_300_K_per_cm3": 4.7e+19, "valence_top_at": "M", "distance_to_the_next_valence_band_of_its_spin_eV": 0.01, "distance_to_the_valence_top_of_the_other_spin_eV": 1.76}, "ground_state": {"method": "r²SCAN+rVV10", "program": "dft", "energy_above_hull_meV_per_atom": 35, "magnetic_order": "ferromagnetic", "kind_of_order_is_decided_in_this_method": false}, "notes_on_the_results": {"notes": ["The gap of these bands, 0.23 eV, is well under HSE06's, 1.28, so their edges may be other states than the real ones, or have other shapes.", "The remaining notes are on the crystal's structure and ground state.", "The magnetic order is undecided, since the lowest states are too close to rank with confidence.", "A distortion to a lower symmetry strains the crystal by up to 0.5% and shifts atoms by up to 0.02 Å, which is averaged out in the structure that is given."]}, "run_times": {"this_property": ["r²SCAN+rVV10 single point with band energies, 5 runs (18 atoms, 96 k-points, spin-polarised): from 22 s (bands at 127 k-points) to 2.1 min (bands at 320 k-points) on 16 vCPUs, summing to 6.3 min.", "BoltzTraP2, band interpolation and Boltzmann transport (18 atoms, 8 bands, 343 irreducible k-points): 4 s on 4 vCPUs (AMD EPYC).", "Together these used 1.7 vCPU-hours."]}}